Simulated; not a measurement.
{"formula": "Ba2LaInSe4", "space_group": "P2/m", "property": "infrared spectrum", "method": {"name": "r²SCAN+rVV10, from the harmonic vibrations at Γ and the Born charges, with the response to a field in r²SCAN", "program": "dft", "known_error": "In our tests of r²SCAN on 200 measured infrared and Raman lines of 41 crystals, half of the frequencies were within 1.6% and nine in ten within 7%, soft ones worst, but no intensity was compared with a measurement."}, "notes": ["By symmetry, the optical modes are 4Ag + 2Bg, seen in Raman spectra alone; and 5Au + 10Bu, seen in infrared spectra alone.", "Only a few kinds of bond are examined in naming a mode's motion, so it may also stretch others.", "The lines are at their harmonic, transverse frequencies. Stability away from Γ wasn't calculated. Intensities are areas, averaged over directions and for a mole of the formula as it's written. A relative one has the largest as 100, and is null where symmetry forbids the line. Brackets give the direction of the field that is absorbed. Only the main shares of the kinetic energy are given."], "caution": "Some of these results are doubtful; see the notes after them.", "structure": {"cell": {"a": 7.658, "b": 4.544, "c": 8.048, "beta": 108.99}, "sites": [["Ba", "1a", 0, 0, 0], ["Ba", "1f", 0, 0.5, 0.5], ["La", "1e", 0.5, 0.5, 0], ["In", "1g", 0.5, 0, 0.5], ["Se", "2m", 0.2703, 0, 0.7685], ["Se", "2n", 0.264, 0.5, 0.2341]], "relaxed_in": "r²SCAN+rVV10", "starting_structure": "a calculated one from the Alexandria database"}, "values": {"infrared_active_lines": 15, "strongest_line_cm-1": null}, "ground_state": {"method": "r²SCAN+rVV10", "program": "dft", "energy_above_hull_meV_per_atom": 115, "magnetic_order": "none"}, "notes_on_the_results": {"notes": ["In r²SCAN+rVV10 the gap is only 0.22 eV, under the 0.3 eV that we ask of an infrared spectrum. So the spectrum's numbers are only as calculated, and none but the number of lines counts as a value.", "The second strongest line, at 105 cm⁻¹, is 80% as strong as the strongest, so a small error could make them change places.", "The Born charges, as means over directions and each element's atoms, are 2.73 for Ba, 3.72 for La, 2.15 for In and −2.83 for Se. A line's dipole needn't follow from the mean Born charges, since their principal values run from 1.98 to 3.28 for Ba, from 2.78 to 4.28 for La, from 1.22 to 2.96 for In and from −3.52 to −2.32 for Se.", "The remaining notes are on the crystal's structure and ground state.", "In r²SCAN+rVV10, a gap as narrow as this crystal's is often half the real one, or less."]}, "run_times": {"this_property": ["r²SCAN+rVV10 finite-difference Γ-point phonons with their ground state (8 atoms, 96 k-points): 42 s on 16 vCPUs (AMD EPYC).", "r²SCAN DFPT permittivity and Born charges with their ground state (8 atoms, 96 k-points, further k-points of its own for the field's response): 34 s on 16 vCPUs (AMD EPYC).", "Together these used 20 vCPU-minutes."]}}